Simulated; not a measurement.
{"formula": "LiAgC2", "space_group": "P-6m2", "property": "effective masses", "method": {"name": "r²SCAN without spin–orbit coupling or phonons, as the bare bands' conductivity masses, averaged over each edge's carriers at 300 K", "program": "The DFT code and BoltzTraP2 26.3.1", "known_error": "In our tests against HSE06 with spin–orbit coupling, r²SCAN's mean masses were 8% off for the electrons of 12 semiconductors and 13% off for the holes of nine, which were mostly too light."}, "notes": ["A carrier's mass is the harmonic mean over directions.", "The distance to the next band is the least at one k-point, among the states within 0.1 eV of the edge.", "The remaining notes are on the crystal's structure and ground state.", "In an intermetallic compound, boride, carbide or silicide of a transition metal, the gap in r²SCAN can be too wide as well as too narrow."], "structure": {"cell": {"a": 3.773, "c": 5.316}, "sites": [["Li", "1a", 0, 0, 0], ["Ag", "1d", "1/3", "2/3", 0.5], ["C", "2h", "1/3", "2/3", 0.1165]], "relaxed_in": "r²SCAN", "starting_structure": "a calculated one from the Materials Project"}, "values": {"electron_mass_mₑ": 0.34, "electron_masses_by_direction_mₑ": {"in the ab plane": 0.41, "along c": 0.26}, "electron_density_of_states_mass_mₑ": 0.8, "effective_density_of_conduction_states_at_300_K_per_cm3": 1.8e+19, "conduction_bottom_at": "L", "distance_to_the_next_conduction_band_eV": 3.2, "hole_mass_mₑ": 1.3, "hole_masses_by_direction_mₑ": {"in the ab plane": 1.3, "along c": 1.4}, "hole_density_of_states_mass_mₑ": 2.1, "effective_density_of_valence_states_at_300_K_per_cm3": 7.9e+19, "valence_top_at": "K", "distance_to_the_next_valence_band_eV": 2.0}, "ground_state": {"method": "r²SCAN", "program": "dft", "energy_above_hull_meV_per_atom": 428, "magnetic_order": "none"}, "run_times": {"this_property": ["r²SCAN single point with band energies, 6 runs (4 atoms, 180 k-points): from 5 s (bands at 42 k-points) to 10 s (bands at 320 k-points) on 4 vCPUs (Intel Xeon), summing to 45 s.", "BoltzTraP2, band interpolation and Boltzmann transport (4 atoms, 2 bands, 477 irreducible k-points): 45 s on 4 vCPUs (AMD EPYC).", "Together these used 6.0 vCPU-minutes."]}}